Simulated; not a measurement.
{"formula": "Ag3CoF6", "space_group": "Immm", "property": "orbital make-up of the electronic states", "method": {"name": "r²SCAN+U (U = 2.3 eV on Co), with Löwdin's projections of the states", "program": "our DFT code", "known_error": "In our tests on eleven compounds of Cr to Ni, VASP's U, which acts on other orbitals than our DFT code's, gave the d states 1 to 9 points more of the valence edge, in one made the lowest empty state another band's, and moved the d states' centre up by up to 0.4 eV and the anion's p down by up to 0.6 in the five where those were compared, while another choice of orbitals often changes a share by 10 to 60% of itself."}, "notes": ["Our DFT code projects the states on free atoms' orbitals, made orthogonal by Löwdin's method, and our own script averages over energy, so counts and shares are approximate.", "A shell's centre is the mean energy of the middle 80% of its filled states, over all its element's atoms, and its marks are the means around their 10% and 90% points. Its count includes its share of the bonds, so a formally empty shell has one too.", "What a shell has below the lowest energy that is counted, as in the 2s bands of N, O and F, is left out, so its count can be short.", "Energies are from the valence-band top, and states are counted down to −12 eV. A shell may have gaps between its marks, so its centre is a mean and needn't be a level. Weight in a distant band can pull a mark far out, and the centre too.", "The U lowers the filled states of the shell that it acts on and raises the empty ones, so these figures depend on its size.", "The shares of the highest filled and the lowest empty state are means over any states that are degenerate with them. Those within 0.3 eV can differ, since a flatter band nearby can outweigh that state.", "The remaining notes are on the crystal's structure and ground state.", "r²SCAN+U puts Cu's and Ag's filled d levels too high, so such a compound's gap is typically 1 to 2 eV too narrow, and can close."], "caution": "Some of these results are doubtful; see the notes after them.", "values": {"filled_shells": {"Ag 4d": {"electrons_per_atom": 9.9, "centre_eV": -1.5, "lower_mark_eV": -2.9, "upper_mark_eV": -0.6}, "Co 3d": {"electrons_per_atom": 7.0, "centre_eV": -2.71, "lower_mark_eV": -5.8, "upper_mark_eV": -0.9}, "F 2p": {"electrons_per_atom": 5.7, "centre_eV": -4.29, "lower_mark_eV": -5.9, "upper_mark_eV": -1.9}}, "shares_within_0.3_eV_of_the_valence_band_top_percent": {"Ag 4d": 79, "F 2p": 16, "Co 3d": 3, "the rest": 2}, "shares_within_0.3_eV_of_the_conduction_band_bottom_percent": {"F 2p": 4, "Ag 4d": 2, "the rest": 94}, "shares_of_the_highest_filled_state_percent": {"Ag 4d": 79, "F 2p": 20, "the rest": 1}, "shares_of_the_lowest_empty_state_percent": {"Ag 4d": 2, "F 2p": 2, "the rest": 96}}, "structure": {"cell": {"a": 5.41, "b": 6.255, "c": 8.271}, "sites": [["Ag", "2a", 0, 0, 0], ["Ag", "4j", 0.5, 0, 0.2797], ["Co", "2c", 0.5, 0.5, 0], ["F", "4i", 0, 0, 0.2776], ["F", "8n", 0.2572, 0.295, 0]], "relaxed_in": "r²SCAN+U (U = 2.3 eV on Co)", "starting_structure": "a calculated one from the Open Quantum Materials Database"}, "ground_state": {"method": "r²SCAN+U", "program": "our DFT code", "energy_above_hull_meV_per_atom": 92, "magnetic_order": "none"}, "notes_on_the_results": {"notes": ["The rest of the states lies in shells that aren't named, such as most elements' outer s, or in no orbital, as between the atoms. At the conduction-band bottom it is so large that the named shells are a poor description. Most metals' empty p shells aren't projected on, so their neighbours' counts and shares take in part of that weight.", "The remaining notes are on the crystal's structure and ground state.", "The crystal's relaxation began in space group Fm-3m with 10 atoms in the primitive cell, and didn't keep that symmetry.", "The crystal lies 92 meV per atom above another structure of this formula, one from Alexandria in space group P2_1/c."]}, "run_times": {"this_property": ["Our DFT code, r²SCAN+U single point with density of states (10 atoms, 6×6×6 k-mesh, 12×12×12 k-mesh for the density of states): 17 s on 16 vCPUs (AMD EPYC)."]}}